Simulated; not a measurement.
{"material": "amorphous SiO₂/largely crystalline HfO₂ with an oxide layer of 50% Be and 50% Nb, at 10.9×10¹⁴ cations/cm²", "family": "thinner and thicker dipole layers between amorphous silica and largely crystalline hafnia", "design": {"dopant": "Nb", "codopant": "Be", "share": 50, "cations": 12}, "added_cations_1e14_per_cm2": {"Be": 5.44, "Nb": 5.44}, "method": "Learned potentials made this structure. NEP89 quenched the two films, and PET-MAD relaxed them, and then, with every mass set to 25 u, melted the middle of the stack at 5000 K, held it at 3200 K for 4.5 ps, cooled it to 1400 K in 9 ps and then to 100 K, and relaxed it. r²SCAN at 500 eV (PAW, Γ point, dipole correction) then relaxed it for up to 12 steps, towards 0.12 eV/Å. Atoms tagged 0 stayed where the potentials put them, and those tagged 2 moved as one body. The undoped stacks' and crystalline oxides' values were calculated beforehand in the DFT code, with the same PAW files. A threshold shift is the vacuum step of a blank, which is the same stack with a layer of HfO₂, less this stack's. The blank's layer has as many cations as this one. What HSE06 adds to the blank is taken from a blank with eight. No cell was tested for whether bonds still join the silica to the hafnia.", "check_against_measurements": "At this dose the method failed its check. With La, Al and Y, mean shifts from the blank were 0.37 V off, where predicting no shift gives 0.29, though the three came out in the measured order. From the stack with no layer, which wasn't the check's zero, they were 0.20 V off. The measured values were interpolated or scaled from other doses, and the other elements and quantities are unchecked at this one. No measured shift was compared for Be. No measured shift was compared for Nb.", "limits": "There is no silicon channel, gate metal or fixed charge, and the layer was put at the interface by hand. The potentials have no explicit long-range electrostatics. PET-MAD's energies favour large dipoles more than r²SCAN's do, so it probably exaggerates differences between layers. The slab's free faces can set its gap. The melt's height is fixed by an assumed volume for each oxide, which the added thickness mostly repeats.", "note": "This is one small glass. Its step scatters from glass to glass by 0.6 to 1.2 V, depending on the layer, so only the mean of many is a prediction. A state's shares are as the DFT code divides it among the atoms, and another division would give other shares.", "zero_of_the_shifts": "The blank only adds HfO₂ to HfO₂, which should shift nothing, yet its vacuum step lies 0.41 ± 0.05 V from that of the stack with no layer, for an unknown cause. So the zero of these shifts is unsure by about that much, and those from the blank were mostly more negative than the measured ones. This layer's mean shift is negative from the blank and positive from the stack with no layer, so the calculation doesn't show which way it moves a threshold.", "threshold_shift_of_all_cells_V": {"mean": -0.128, "standard_error": 0.07, "cells": 126, "mean_from_the_stack_with_no_layer": 0.292}, "r2SCAN": {"vacuum_step_hafnia_less_silica_eV": 0.209, "slab_gap_eV": 2.655, "highest_filled_state_shares": {"Si": 0.0, "O": 0.94, "Hf": 0.06, "Be": 0.0, "Nb": 0.0}, "lowest_empty_state_shares": {"Si": 0.0, "O": 0.32, "Hf": 0.08, "Be": 0.01, "Nb": 0.58}, "threshold_shift_V": -0.851, "largest_force_left_eV_per_angstrom": 0.22, "dopants": {"Be": {"effective_coordination_number": 3.34, "oxygen_bond_angstrom": 1.579, "share_of_its_oxygens_on_Si": 0.44, "share_of_its_oxygens_on_Hf": 0.56}, "Nb": {"effective_coordination_number": 4.33, "oxygen_bond_angstrom": 1.896, "share_of_its_oxygens_on_Si": 0.29, "share_of_its_oxygens_on_Hf": 0.64}}, "Si_O_Si_bridges": 41, "oxygens_on_one_Si": 14, "O_O_bonds": 0}, "structure_from_the_learned_potentials": {"cell_angstrom": [10.5, 10.5, 30.0], "elements": "Si Si O O Si O Si O Si Si O O O O O O Si O O Si O O Si O O O O O Si O O O O Si O O Si Si O O Si O Si Si O O Si Si O O O O O O Si O O O O O O O Si O O Si O Si Si O O Si O O O O O O Hf O Hf O O O Hf O O O O O O O Hf O O Hf O O O Hf O Hf Hf Hf Hf O Hf O Hf Hf O Hf O O O O O Hf O O Hf Hf O O Hf Hf O O O O O O O O O Hf Hf O O O Hf O Hf Hf Be O O O O Be Be O O O O Be Nb O O O O O O Nb O Nb O Be Nb O O Be O Nb O O Nb", "tags": "010100001110000111011110010011111110011000011100010101100011100111101110222111122111211111221222111121221221211221212112212121111211122211211112111111111111111111111111111111111", "positions_angstrom": [[4.026, 0.804, 6.092], [8.773, 1.752, 11.463], [7.85, 9.579, 5.246], [7.877, 6.571, 9.77], [6.425, 9.243, 6.003], [7.815, 1.216, 8.459], [9.622, 6.257, 5.921], [5.628, 2.714, 8.739], [5.418, 9.309, 10.496], [2.942, 3.883, 11.714], [10.465, 4.7, 13.821], [0.784, 2.546, 5.401], [5.471, 4.987, 5.452], [0.204, 5.222, 5.22], [9.85, 6.064, 7.54], [5.623, 7.946, 9.557], [6.543, 1.581, 9.444], [2.099, 9.517, 9.063], [6.724, 6.075, 7.513], [6.405, 6.566, 9.057], [0.284, 4.207, 9.652], [3.617, 3.841, 10.222], [0.823, 2.748, 10.2], [9.876, 7.841, 5.574], [8.093, 5.905, 5.411], [6.827, 0.137, 13.914], [2.8, 4.302, 5.34], [1.184, 4.244, 7.413], [8.116, 6.489, 11.363], [7.299, 2.024, 10.838], [1.18, 6.74, 9.061], [1.893, 1.862, 9.341], [9.038, 5.232, 11.753], [4.718, 4.058, 9.055], [5.558, 5.31, 9.626], [3.598, 0.368, 7.625], [8.024, 10.09, 8.369], [7.857, 4.94, 15.643], [4.633, 0.962, 15.985], [4.524, 2.376, 5.936], [1.084, 0.961, 5.704], [5.212, 10.276, 5.619], [9.383, 9.387, 5.815], [9.119, 9.194, 10.949], [9.998, 1.83, 10.428], [2.349, 5.331, 12.149], [1.238, 4.073, 5.802], [2.177, 0.593, 8.414], [4.113, 4.438, 7.593], [7.386, 1.841, 15.951], [6.049, 7.687, 5.605], [1.859, 7.876, 11.303], [2.629, 0.649, 5.223], [8.047, 9.373, 9.782], [7.794, 0.498, 15.187], [6.734, 9.429, 7.606], [9.28, 9.691, 7.421], [1.032, 0.646, 7.292], [8.98, 2.748, 12.693], [1.585, 2.978, 11.594], [1.972, 8.007, 18.764], [10.432, 10.447, 5.122], [4.257, 4.004, 6.035], [8.763, 0.078, 11.89], [0.823, 9.484, 13.47], [1.363, 8.245, 9.79], [10.499, 9.07, 10.213], [0.467, 5.274, 8.433], [9.063, 4.325, 13.099], [8.865, 7.885, 11.861], [4.068, 9.477, 11.334], [6.55, 6.152, 5.918], [5.518, 9.763, 24.066], [7.984, 8.344, 22.723], [2.969, 9.887, 24.179], [10.021, 6.621, 19.88], [4.378, 0.917, 13.349], [0.22, 1.114, 22.133], [3.776, 5.366, 16.415], [10.492, 9.914, 24.222], [9.82, 1.34, 23.869], [7.642, 9.684, 16.218], [0.31, 8.122, 22.25], [4.898, 5.342, 14.668], [9.587, 4.678, 23.736], [8.116, 6.541, 15.807], [4.271, 9.33, 18.39], [8.95, 2.78, 21.031], [1.044, 2.998, 16.848], [0.478, 1.274, 19.222], [3.08, 6.544, 24.107], [8.008, 4.492, 22.552], [1.71, 2.781, 18.761], [0.584, 3.003, 24.015], [8.453, 6.37, 24.197], [6.74, 9.948, 22.496], [8.401, 1.553, 18.589], [2.683, 3.147, 20.473], [5.298, 5.078, 22.006], [1.159, 6.156, 18.761], [5.548, 1.288, 22.26], [1.712, 8.333, 15.28], [4.223, 8.226, 23.617], [1.913, 2.999, 22.49], [4.719, 9.543, 13.308], [2.736, 8.253, 22.203], [1.625, 9.95, 22.573], [4.023, 3.308, 16.225], [4.275, 1.04, 23.87], [9.165, 0.982, 20.346], [2.408, 6.399, 20.5], [9.645, 8.019, 23.774], [0.393, 6.43, 24.078], [5.198, 8.552, 21.797], [2.814, 4.792, 22.262], [10.094, 9.599, 20.347], [5.801, 1.73, 24.878], [3.594, 8.27, 20.125], [5.711, 2.03, 18.088], [8.671, 2.95, 24.578], [6.949, 6.318, 22.679], [9.147, 4.664, 20.413], [8.059, 0.86, 23.148], [7.652, 9.99, 20.581], [4.343, 4.927, 23.771], [6.338, 5.869, 18.608], [7.588, 7.609, 18.287], [9.78, 8.71, 18.104], [2.751, 4.832, 18.303], [3.499, 3.004, 23.94], [9.09, 3.96, 16.017], [0.208, 4.811, 22.059], [0.33, 4.239, 19.318], [5.572, 6.756, 24.053], [2.753, 1.135, 22.348], [1.706, 6.454, 22.508], [3.912, 4.875, 20.335], [5.187, 6.449, 17.159], [6.031, 4.283, 24.557], [4.844, 6.722, 19.772], [0.991, 9.783, 18.925], [0.288, 5.904, 16.921], [8.648, 8.17, 19.94], [6.86, 2.797, 23.638], [2.659, 6.857, 12.252], [5.698, 0.23, 9.713], [3.922, 3.43, 12.88], [3.474, 9.315, 15.023], [2.108, 4.818, 14.926], [1.122, 8.284, 12.646], [4.419, 2.129, 17.189], [7.61, 6.456, 20.708], [3.104, 1.382, 17.938], [4.05, 7.374, 12.793], [6.417, 9.275, 11.832], [10.21, 9.888, 14.419], [5.553, 6.594, 13.556], [5.984, 8.134, 14.371], [2.604, 6.989, 16.294], [2.077, 1.82, 14.581], [6.696, 6.295, 12.059], [1.519, 7.08, 13.582], [5.348, 4.264, 19.216], [8.629, 8.195, 16.664], [1.688, 9.83, 16.862], [7.292, 2.715, 17.679], [2.271, 9.9, 20.47], [7.349, 10.168, 12.614], [0.477, 4.382, 15.874], [7.951, 4.375, 18.834], [6.708, 4.453, 16.645], [1.49, 5.446, 13.581], [7.75, 4.723, 14.01], [3.718, 2.295, 14.476], [9.293, 0.52, 14.649], [10.108, 8.6, 15.477], [3.578, 10.233, 16.941]]}, "structure_after_r2SCAN": {"cell_angstrom": [10.5, 10.5, 30.0], "elements": "Si Si O O Si O Si O Si Si O O O O O O Si O O Si O O Si O O O O O Si O O O O Si O O Si Si O O Si O Si Si O O Si Si O O O O O O Si O O O O O O O Si O O Si O Si Si O O Si O O O O O O Hf O Hf O O O Hf O O O O O O O Hf O O Hf O O O Hf O Hf Hf Hf Hf O Hf O Hf Hf O Hf O O O O O Hf O O Hf Hf O O Hf Hf O O O O O O O O O Hf Hf O O O Hf O Hf Hf Be O O O O Be Be O O O O Be Nb O O O O O O Nb O Nb O Be Nb O O Be O Nb O O Nb", "tags": "010100001110000111011110010011111110011000011100010101100011100111101110222111122111211111221222111121221221211221212112212121111211122211211112111111111111111111111111111111111", "positions_angstrom": [[4.026, 0.804, 6.092], [8.777, 1.733, 11.477], [7.85, 9.579, 5.246], [7.941, 6.493, 9.757], [6.425, 9.243, 6.003], [7.815, 1.216, 8.459], [9.622, 6.257, 5.921], [5.628, 2.714, 8.739], [5.501, 9.278, 10.552], [2.999, 3.733, 11.692], [10.653, 4.553, 13.741], [0.784, 2.546, 5.401], [5.471, 4.987, 5.452], [0.204, 5.222, 5.22], [9.85, 6.064, 7.54], [5.729, 7.936, 9.586], [6.547, 1.58, 9.458], [2.077, 9.525, 9.105], [6.724, 6.075, 7.513], [6.455, 6.541, 9.073], [0.254, 4.19, 9.63], [3.646, 3.766, 10.197], [0.797, 2.736, 10.178], [9.876, 7.841, 5.574], [8.093, 5.905, 5.411], [6.689, -0.013, 14.055], [2.8, 4.302, 5.34], [1.184, 4.244, 7.413], [8.161, 6.413, 11.36], [7.312, 2.034, 10.841], [1.178, 6.732, 9.084], [1.878, 1.879, 9.305], [9.13, 5.201, 11.768], [4.732, 4.052, 9.046], [5.561, 5.306, 9.615], [3.598, 0.368, 7.625], [8.024, 10.09, 8.369], [8.09, 4.573, 15.717], [4.576, 0.587, 15.904], [4.524, 2.376, 5.936], [1.084, 0.961, 5.704], [5.212, 10.276, 5.619], [9.383, 9.387, 5.815], [9.109, 9.176, 11.006], [9.979, 1.81, 10.412], [2.533, 5.195, 12.175], [1.238, 4.073, 5.802], [2.177, 0.593, 8.414], [4.113, 4.438, 7.593], [7.467, 1.492, 16.212], [6.049, 7.687, 5.605], [1.932, 7.782, 11.354], [2.629, 0.649, 5.223], [8.099, 9.383, 9.785], [7.722, 0.176, 15.361], [6.734, 9.429, 7.606], [9.28, 9.691, 7.421], [1.032, 0.646, 7.292], [8.992, 2.716, 12.715], [1.576, 2.94, 11.56], [2.118, 7.578, 18.892], [10.432, 10.447, 5.122], [4.257, 4.004, 6.035], [8.755, 0.074, 11.935], [0.863, 9.248, 13.646], [1.386, 8.224, 9.868], [10.527, 9.025, 10.344], [0.467, 5.274, 8.433], [9.194, 4.293, 13.119], [8.818, 7.843, 11.874], [4.15, 9.331, 11.389], [6.55, 6.152, 5.918], [5.798, 9.296, 24.11], [8.264, 7.876, 22.768], [3.248, 9.419, 24.224], [10.282, 6.21, 19.781], [3.909, 0.534, 13.451], [0.511, 0.672, 22.189], [3.885, 5.007, 16.43], [10.771, 9.447, 24.266], [10.1, 0.873, 23.914], [7.594, 9.323, 16.334], [0.569, 7.624, 22.276], [5.004, 5.052, 14.661], [9.867, 4.21, 23.781], [8.362, 6.11, 16.215], [4.42, 8.854, 18.394], [9.293, 2.386, 21.089], [1.142, 2.49, 16.966], [0.604, 0.866, 19.264], [3.359, 6.077, 24.151], [8.288, 4.024, 22.597], [1.89, 2.347, 18.833], [0.863, 2.536, 24.06], [8.732, 5.902, 24.241], [7.019, 9.481, 22.54], [8.305, 1.233, 18.838], [2.971, 2.677, 20.501], [5.584, 4.584, 22.033], [1.42, 5.682, 18.687], [5.827, 0.82, 22.305], [1.754, 7.926, 15.426], [4.503, 7.759, 23.662], [2.193, 2.532, 22.534], [4.766, 9.293, 13.393], [3.016, 7.786, 22.248], [1.904, 9.482, 22.617], [4.055, 2.914, 16.174], [4.555, 0.573, 23.914], [9.371, 0.587, 20.416], [2.705, 5.892, 20.503], [9.925, 7.552, 23.818], [0.672, 5.962, 24.122], [5.494, 8.039, 21.856], [3.093, 4.324, 22.307], [10.367, 9.194, 20.481], [6.08, 1.263, 24.922], [3.793, 7.769, 20.15], [5.602, 1.503, 18.116], [8.95, 2.482, 24.622], [7.229, 5.851, 22.724], [9.414, 4.286, 20.453], [8.338, 0.392, 23.193], [7.903, 9.546, 20.651], [4.622, 4.46, 23.816], [6.604, 5.515, 18.566], [7.697, 7.335, 18.495], [9.892, 8.448, 18.195], [3.051, 4.348, 18.329], [3.779, 2.537, 23.985], [9.295, 3.499, 15.72], [0.477, 4.402, 22.098], [0.624, 3.842, 19.396], [5.851, 6.289, 24.098], [3.033, 0.668, 22.393], [1.986, 5.986, 22.553], [4.223, 4.375, 20.355], [5.355, 6.021, 17.163], [6.311, 3.815, 24.602], [5.121, 6.225, 19.791], [1.222, 9.39, 19.049], [0.544, 5.16, 16.89], [8.924, 7.761, 20.095], [7.14, 2.33, 23.683], [2.78, 6.727, 12.286], [5.719, 0.219, 9.765], [3.946, 3.089, 12.81], [3.565, 8.81, 15.104], [2.321, 4.544, 14.882], [1.246, 8.138, 12.752], [4.434, 1.686, 17.109], [7.963, 6.016, 20.811], [3.155, 0.897, 17.938], [4.194, 7.202, 12.832], [6.496, 9.27, 11.886], [10.184, 9.499, 14.557], [5.687, 6.33, 13.586], [6.162, 7.852, 14.395], [2.617, 6.591, 16.533], [1.762, 1.994, 14.519], [6.73, 6.128, 11.996], [1.68, 6.88, 13.619], [5.741, 3.762, 19.187], [8.679, 7.902, 16.853], [1.818, 9.387, 16.939], [7.157, 2.376, 17.965], [2.559, 9.468, 20.529], [7.382, 10.124, 12.766], [0.708, 3.719, 15.732], [8.21, 4.055, 18.87], [6.924, 4.023, 16.671], [1.645, 5.249, 13.605], [7.904, 4.764, 14.06], [3.517, 2.072, 14.436], [9.16, 0.072, 14.663], [10.138, 8.226, 15.592], [3.713, 9.785, 16.968]]}, "run_times": ["melt and quench of 2 cells with the learned potential PET-MAD, 64 runs (177 atoms): 2,100 to 5,420 s each on 4 vCPUs (AMD EPYC, Intel Xeon).", "r²SCAN relaxation, 127 runs (177 atoms): 115 to 738 s each on 16 vCPUs (AMD EPYC, Intel Xeon).", "HSE06 single point, 4 runs (177 atoms): 435 to 541 s each on 16 vCPUs (AMD EPYC)."]}